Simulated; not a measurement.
{"formula": "Sc4SeS2", "space_group": "R-3m", "property": "relaxed structure and formation energy", "method": {"name": "r²SCAN", "program": "dft", "known_error": "On compounds other than oxides and halides in our tests, it missed measured formation enthalpies by 0.06 eV per atom and volumes by 1.6% on average. Its competing phases and elements may have used any of our builds. Put on one zero, their energies agreed within 0.13 meV per atom in nine of ten, but about one magnetic run in fifty ended in another state."}, "notes": ["A learned potential took the relaxation's first steps, and DFT finished it. No distortion of lower symmetry was looked for, except any that an order of spins or orbitals brings, so the crystal may be unstable against one.", "The hull is built from a list of measured and predicted phases of these elements, in the same method. Most of those were relaxed by a learned potential and then loosely by DFT, which in a few left the potential's cell as it was.", "In our tests the cohesive energies of 22 transition metals missed by 0.4 eV per atom on average, and a compound carries its elements' errors in proportion.", "The states at the Fermi level are averaged over about 0.1 eV.", "A label such as Sc1 counts that element's sites, in the structure's order.", "The formation energy is relative to hcp Sc (ferromagnetic in r²SCAN, unlike the real metal; the moments lower that metal by about 40 meV per Sc atom), trigonal Se and orthorhombic S₈.", "Our list of phases has no other structure of this formula, so none was compared."], "structure": {"cell": {"a": 3.664, "c": 35.756}, "sites": [["Sc", "6c", 0, 0, 0.1302], ["Sc", "6c", 0, 0, 0.2841], ["Se", "3a", 0, 0, 0], ["S", "6c", 0, 0, 0.4223]], "relaxed_in": "r²SCAN", "before_relaxation": {"source": "a calculated one from the Alexandria database", "space_group": "R-3m", "cell": {"a": 3.668, "c": 35.829}, "sites": [["Sc", "6c", 0, 0, 0.1303], ["Sc", "6c", 0, 0, 0.2839], ["Se", "3a", 0, 0, 0], ["S", "6c", 0, 0, 0.4228]]}}, "values": {"formation_energy_eV_per_atom": -1.727, "energy_above_hull_meV_per_atom": 33, "cohesive_energy_eV_per_atom": 5.23, "band_gap_eV": 0.0, "states_at_fermi_level_per_eV_per_atom": 0.46, "unenhanced_sommerfeld_coefficient_mJ_per_K2_per_mol_of_atoms": 1.07, "density_g_per_cm3": 3.87, "volume_Å3_per_atom": 19.8, "magnetic_order": "none", "dimensions_of_bonding": 3, "is_polar": false, "nearest_neighbours_Å": {"Sc–S": 2.55, "Sc–Se": 2.75}, "neighbours": {"Sc1": "3 S at 2.58 Å and 12 Sc (3 at 3.36, 3 at 3.59 and 6 at 3.66 Å)", "Sc2": "3 S at 2.55 Å, 3 Se at 2.75 Å and 9 Sc (3 at 3.59 and 6 at 3.66 Å) [ScS₃Se₃ octahedron, angles 83 to 92°]", "Se": "6 Sc at 2.75 Å", "S": "6 Sc (3 at 2.55 and 3 at 2.58 Å)"}, "lowest_mixture_of_other_formulas": [{"formula": "Sc2SeS", "space_group": "P6_3/mmc", "share_of_atoms": 0.571, "formation_energy_eV_per_atom": -2.017, "structure_is_by_analogy": true}, {"formula": "ScS", "space_group": "P6_3/mmc", "share_of_atoms": 0.286, "formation_energy_eV_per_atom": -2.123, "structure_is_by_analogy": true}, {"formula": "Sc", "share_of_atoms": 0.143}], "energy_above_that_mixture_meV_per_atom": 33}, "notes_on_the_results": {"notes": ["Through its 3 S, Sc1 shares edges with 3 Sc, and corners with 9 Sc (Sc–S–Sc 91 to 179°). Through its 3 Se and 3 S, Sc2 shares edges with 12 Sc, and corners with 6 Sc (Sc–S/Se–Sc 179 to 180°).", "The relaxed crystal is itself among the listed phases, one from Alexandria.", "No lower state came from starting with parallel or opposed spins."]}, "run_times": {"relaxation_and_ground_state": ["The learned potential PET-MAD, first guess at the structure, which DFT may not use (7 atoms): 11 s on 4 vCPUs (Intel Xeon).", "r²SCAN single point, 10 runs (7 atoms): from 5 s (256 k-points, light settings) to 16 s (256 k-points, spin-polarised, light settings) on 4 vCPUs (AMD EPYC), summing to 96 s.", "r²SCAN single point, 3 runs (14 atoms, spin-polarised, light settings): from 6 s (169 k-points) to 25 s (196 k-points) on 16 vCPUs (AMD EPYC), summing to 47 s.", "r²SCAN relaxation (7 atoms, 338 k-points, 6 steps): 17 s on 4 vCPUs (AMD EPYC).", "r²SCAN single point with band energies (7 atoms, 432 k-points, bands at 184 k-points): 7 s on 16 vCPUs (AMD EPYC).", "Together these used 23 vCPU-minutes."]}}